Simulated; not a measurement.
{"formula": "CsRbTl2I8", "space_group": "I-4", "property": "electric field gradients and quadrupole couplings", "method": {"name": "r²SCAN+rVV10", "program": "dft", "known_error": "In our tests on 74 crystals, 83 quadrupole couplings of various elements lay typically 10% from the measured ones, and within 25% four times in five, though small ones can be far off."}, "notes": ["The gradients are for atoms at rest. Vzz is the tensor's principal value of largest size. A coupling is the size of eQVzz/h, for the isotope's tabulated quadrupole moment Q (Stone, IAEA, INDC(NDS)-0833, 2021). A site's number counts its element's sites in the structure's order.", "Spin–orbit coupling is left out, which can move the gradients at and beside Tl and I. In our tests it moved some heavy elements' by next to nothing, and Bi's in Bi₂Se₃ by over half.", "We haven't compared a gradient at Tl1 and Tl2 with measurement, so the known error doesn't cover it.", "The remaining notes are on the crystal's structure and ground state.", "The gap of a halide in r²SCAN+rVV10 is typically 25 to 35% too narrow, by our tests.", "With spin–orbit coupling a gap in r²SCAN+rVV10 is usually too narrow, so it needn't be nearer the real one than the gap without."], "values": {"sites": {"Cs": {"Vzz_1e21_V_per_m2": 0.57, "asymmetry": 0.0, "isotope": "133Cs", "quadrupole_coupling_size_MHz": 0.047, "highest_NQR_line_MHz": 0.01}, "Rb": {"Vzz_1e21_V_per_m2": 0.56, "asymmetry": 0.0, "isotope": "87Rb", "quadrupole_coupling_size_MHz": 1.81, "highest_NQR_line_MHz": 0.907}, "Tl1": {"Vzz_1e21_V_per_m2": 1.17, "asymmetry": 0.0}, "Tl2": {"Vzz_1e21_V_per_m2": 5.18, "asymmetry": 0.0}, "I1": {"Vzz_1e21_V_per_m2": 67.3, "asymmetry": 0.06, "Vzz_axis": "towards a neighbouring Tl", "isotope": "127I", "quadrupole_coupling_size_MHz": 1119, "highest_NQR_line_MHz": 336}, "I2": {"Vzz_1e21_V_per_m2": 66.8, "asymmetry": 0.09, "Vzz_axis": "towards a neighbouring Tl", "isotope": "127I", "quadrupole_coupling_size_MHz": 1111, "highest_NQR_line_MHz": 333}}}, "structure": {"cell": {"a": 7.987, "c": 18.018}, "sites": [["Cs", "2a", 0, 0, 0], ["Rb", "2c", 0, 0.5, 0.25], ["Tl", "2b", 0, 0, 0.5], ["Tl", "2d", 0, 0.5, 0.75], ["I", "8g", 0.1579, 0.2421, 0.4111], ["I", "8g", 0.166, 0.7436, 0.835]], "relaxed_in": "r²SCAN+rVV10", "starting_structure": "a calculated one from the Alexandria database"}, "ground_state": {"method": "r²SCAN+rVV10", "program": "dft", "energy_above_hull_meV_per_atom": 57, "magnetic_order": "none"}, "notes_on_the_results": {"notes": ["By Löwdin's projections, I1's p orbital along the axis of Vzz holds 1.46 electrons, and the two across it 1.90 each on average; I2's p orbital along the axis of Vzz holds 1.46 electrons, and the two across it 1.91 each on average. These counts move charge from anions to cations, so they compare only between sites with like neighbours, and to about 0.03 electron. In our tests such counts followed large changes of a gradient, but not always those of about 10%."]}, "run_times": {"this_property": ["r²SCAN+rVV10 single point with electric field gradients (12 atoms, 75 k-points): 50 s on 4 vCPUs (AMD EPYC).", "r²SCAN+rVV10 single point (12 atoms, 75 k-points): 49 s on 4 vCPUs (AMD EPYC).", "Together these used 6.6 vCPU-minutes."]}}